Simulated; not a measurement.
{"formula": "ScCd3", "space_group": "P6_3/mmc", "property": "optical response and colour of a metal", "method": {"name": "r²SCAN", "program": "dft", "known_error": "In our tests on 21 metals, its reflectance near 633 nm missed the measured one by 4 percentage points in the median, but by 19 to 28 in copper, TiN and AuAl₂, and in an earlier test by 38 in VN."}, "notes": ["The spectrum is that of independent particles, without local fields or spin–orbit coupling. The free electrons' damping isn't calculated, but taken as 0.1 eV. The transitions between bands are smeared by 0.1 eV, and their lifetimes, which would smooth peaks and dips, are left out.", "A reflectance is a flat surface's at normal incidence, and the colour is that of its mirror reflection in daylight. They and ε are means over polarisations. The film is free-standing and has that mean ε, and the sunlight is AM1.5G. The sphere is far smaller than the wavelength, and a value for a range is a mean over photon energy.", "The lowest plasmon is taken as the first energy at which ε₁ rises through zero with an ε₂ under 2, or under 5 if that zero is sharp. The strongest peak of energy loss can lie far higher. Over 8 eV ε₁ often grazes zero, so the plasmon can be many eV wide, and another zero could have counted. Its energy hasn't been tested against measurement."], "structure": {"cell": {"a": 6.337, "c": 4.852}, "sites": [["Sc", "2c", "1/3", "2/3", 0.25], ["Cd", "6h", 0.8337, 0.6674, 0.25]], "relaxed_in": "r²SCAN", "starting_structure": "a measured one from the Crystallography Open Database"}, "values": {"unscreened_plasma_energy_of_free_electrons_eV": 4.48, "polarisation_of_plasmon_and_onset": "none, as they are those of the mean ε", "lowest_plasmon_eV": 9.59, "interband_onset_eV": null, "reflectance_percent": {"450 nm": 49, "550 nm": 53, "633 nm": 58, "650 nm": 59}, "permittivity_at_633_nm": {"ε1": -5.1, "ε2": 14}, "interband_ε2": {"0.5 eV": 87, "0.75 eV": 64, "1 eV": 35, "1.25 eV": 28, "1.5 eV": 19, "2 eV": 14, "3 eV": 9.2, "5 eV": 6.3}, "plasmonic_quality_−ε1/ε2_at_633_nm": 0.36, "colour_CIELAB": {"L*": 78, "a*": 1, "b*": 6, "C*": 6}, "sunlight_absorbed_by_an_opaque_piece_percent": 38, "daylight_through_a_10_nm_film_percent": 31, "width_of_hyperbolic_range_eV": 0.0, "absorption_of_a_small_sphere_in_water_um2_per_um3": {"400 to 700 nm": 21, "700 to 1350 nm": 5.2}, "mean_interband_ε2_from_800_to_2500_nm": 45}, "ground_state": {"method": "r²SCAN", "program": "dft", "energy_above_hull_meV_per_atom": 0, "magnetic_order": "none"}, "notes_on_the_results": {"notes": ["The mean ε₁ first rises through zero at 3.08 eV, but with an ε₂ of 9.1 that is too damped to count as a plasmon. The lowest zero that is sharp, or has little loss, is the plasmon at 9.59 eV.", "Up to 8 eV, the mean ε₂ of the transitions between bands has local peaks of 93 at 0.6 eV and 16 at 3.6 eV. It is already over 1 at 0.3 eV, the lowest energy that is looked at, so no onset is given. A clear window, in which it stays under 1 just above the plasmon, is looked for only where the plasmon lies under 5 eV.", "At 633 nm, depending on the polarisation, it reflects 61% across c and 51% along c, a contrast of 10 points.", "Between 0.5 and 5 eV, a small sphere of it in water absorbs with its most prominent peak at 3.02 eV, where its cross-section for each volume is 29 μm² per μm³ and ε is 1.2 + 7.8i for the polarisation that absorbs most. By 5 eV that cross-section has risen further, to 61. The sphere's plasmon needs ε₁ near −3.5 and a small ε₂.", "From 2.87 eV to 3.66 eV, ε₁ is negative for one polarisation and positive for another, and that is the widest of several such stretches. But to count as hyperbolic it has to be larger in size than ε₂ in both, and no such range is 0.05 eV wide. Within that stretch it comes nearest at 3.11 eV, where ε is 2.1 + 7.5i across c and −3.3 + 12i along c."]}, "run_times": {"this_property": ["r²SCAN single point with independent-particle optics (8 atoms, 441 k-points, 59 empty bands): 13 min on 4 vCPUs (AMD EPYC)."]}}